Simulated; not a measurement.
{"property": "core-level binding energies and their shifts (XPS)", "surface": "hydroxylated α-Al₂O₃(0001), with 15.3 bridging OH per nm²", "species": "SiH2(NHtBu)2 (bis(tert-butylamino)silane), adsorbed whole. No atom of it is within bonding distance of the surface. It donates 1 hydrogen bond and accepts 1 hydrogen bond.", "structure_from": "r²SCAN+rVV10 in our DFT code relaxed it, after a search with a learned potential. It's the lowest structure found in which the adsorbate stays whole, and its reactions, which may lead lower, weren't searched for. In that functional it lies at -0.99 eV from the clean slab and the free adsorbate.", "series": ["Core levels after adsorption of the disubstituted silanes, SiH2X2, on hydroxylated α-Al₂O₃(0001), with 15.3 bridging OH per nm², changing the group X", "Core levels after adsorption of SiH2(NHtBu)2 on hydroxylated crystalline oxides, changing the oxide", "Core levels after adsorption of SiH2(NHtBu)2 on the metals, nitrides and oxides that meet in selective deposition, changing the surface", "Core levels after adsorption of SiH2(NHtBu)2 on α-Al₂O₃(0001), changing how the surface is ended"], "slab": "The slab was cut from the bulk crystal, with 4 Al–O₃–Al layers, of which the lowest is held. Each outer Al was replaced by three H. Its back is bare and relaxed. Here its cell has 49 Al, 84 O, 43 H, Si, 8 C and 2 N in all, on 1.37 nm², which makes 0.73 of the added species per nm².", "definition": "A binding energy is the energy that takes one electron out of that atom's core shell, with the other electrons relaxed and the nuclei held, as in the main line of an X-ray photoelectron spectrum (XPS). It counts from the clean face's vacuum level, with the substrate's own lines held where they are on the clean face, as spectra are aligned in practice. A measured spectrum counts from the sample's Fermi level, and so lies several eV lower, so it's the distances between the lines here, the substrate's included, that compare with one. A shift is this line less the other, so that a positive one is a higher binding energy. Its initial-state part is the change in the depth of the shell's Kohn–Sham level without a hole, and its final-state part is the rest, which is negative where the hole is better screened. Satellites, multiplets and vibrations are left out.", "method": "Plane-wave PAW DFT in VASP 6.6.1, in r²SCAN, HSE06 and PBEsol, all on that one structure, with a cutoff of 450 eV, real-space projectors, Gaussian smearing of 0.05 eV, the Γ point, and the Coulomb kernel cut off across the vacuum. The PAW files are Al_GW, O, H, Si_GW, C and N_GW. Each energy is the difference of two self-consistent total energies, with and without the hole (ΔSCF). The hole is spherical and has no spin, and the rest of the core is frozen. The runs have no spin. The electron leaves the slab. Our own classical correction turns the thin slab, with a hole in every cell, into a thick solid with one hole. It treats the hole as a charge in a layered dielectric (after Komsa and Pasquarello, Phys. Rev. Lett. 110, 095505, 2013), whose permittivity is the slab's own answer to a field in r²SCAN. With a hole the bands' fillings are held, with few or no empty bands, so VASP's warnings of too few bands and of their order are expected. The energy is minimised until a step gains under 3 meV, or for at most 16 steps (twice, if those still gain over 30), in PBEsol from the ground state's orbitals, and then in each other functional from the last one's. That aims at the state which grows out of the ground state, though where the hole pulls an empty level down, electrons can drift into it. Charges are Bader's, from critic2, and count the hole's own. They're only a rough guide to a shift, since a hole makes its atom's basin swell, and the border between two atoms of one element moves easily. So a species' gain of Bader electrons overstates what the hole draws from the slab, most of all where its atom is bonded to the surface. A bond here is a distance within about 0.4 Å of the sum of two covalent radii.", "scale": "The calculation gives only differences, so each functional is made to match one measured line of each element, which no shift depends on: Si 2p3/2 at 107.1 eV in SiH4 gas (our estimate from the 107.3 eV that Ozaki et al., 2016 give for Si 2p, which we take for the doublet's centre); N 1s at 405.52 eV in NH3 gas (as given by Jana and Herbert, 2023); C 1s at 290.84 eV in CH4 gas (as given by Wang and Chong, 2025); Al 2p3/2 at 72.7 eV from the Fermi level in aluminium (as given by Preobrajenski et al., 2021), with HSE06 made to match r²SCAN on AlCl3 gas instead; O 1s at 539.9 eV in H2O gas (as given by Ozaki et al., 2016). ", "known_errors": "Our lab check was on OH, water and small molecules on oxides, half of them on TiO₂. r²SCAN missed 14 measured shifts between two lines of one element in one sample by 0.30 eV on average, or 11% of their mean size (HSE06 by 0.31 eV and PBEsol by 0.29 eV), and by 1.1 at most, and had the right sign in 14 of the 14 of 0.2 eV or more. It missed 4 distances between lines of unlike elements by 0.34 eV on average, or 0.16% (HSE06 by 0.26 eV and PBEsol by 0.53 eV), and by 0.5 at most. That met our own marks. It had no case like this one, with such a species on this sort of substrate, so these values' errors may be larger. The scale of Al is set in a metallic crystal, and carries over to other materials less well. On such scales r²SCAN's binding energies of gases were off from measurements by -0.1 to +0.1 eV for Sn, -1.2 to -0.3 eV for Ti, -1.1 to -0.3 eV for Cr, +0.3 to +0.4 eV for Fe and +0.2 to +0.9 eV for Co (at most 0.3%), and no other element was tested. A distance between such a line and another element's has that error too, and shifts between like compounds should be surer. On the molecules by which we chose the PAW files, r²SCAN's shifts differed on average from those of all-electron PySCF, whose whole core relaxes, by 0.18 eV for Si (7%; 6 molecules; 0.11 eV in the final-state part alone), 0.04 eV for N (1%; 8 molecules; 0.02 eV in the final-state part alone), 0.05 eV for C (1%; 10 molecules; 0.03 eV in the final-state part alone), 0.15 eV for Al (6%; 6 molecules; 0.09 eV in the final-state part alone) and 0.03 eV for O (2%; 8 molecules; 0.05 eV in the final-state part alone). In tests on a few insulators and semiconductors, a line moved by 0.03 eV on average and 0.16 at most with the holes twice as far apart, at the same coverage (21 holes, in PBEsol); by 0.03 eV on average and 0.10 at most with a thicker slab (9 holes, in PBEsol); by 0.01 eV on average and 0.08 at most with a finer k-mesh (15 holes, in PBEsol); by 0.03 eV on average and 0.13 at most with a cutoff of 600 eV and exact projectors (9 holes, in r²SCAN). Between our thin slabs of one compound, the distance of the substrate's own lines from each other varies by up to about 0.4 eV (0.7 in SrTiO₃). No shift of a surface species from a free molecule was checked against measurements, and such a one also has the error of the face's vacuum level. The lines are for this coverage, and include the field of the species in the other cells. In three PBEsol tests outside metals, a quarter of the coverage moved a line by 0.14 to 0.37 eV, or 14 to 27% of the species' change to the vacuum level. A line also depends on its structure: bonds 0.02 Å shorter moved one molecule's Hf 4f by 0.22 eV.", "substrate": {"about": "Its own lines are of a hole on one atom near the clean slab's middle, which is only 4 Å under its outermost atoms, moved by their initial-state shifts to the mean of that element's atoms there.", "binding_energy_eV": {"Al 2p3/2": {"r²SCAN": 77.52, "HSE06": 77.42, "PBEsol": 77.28}, "O 1s": {"r²SCAN": 534.24, "HSE06": 534.16, "PBEsol": 534.34}}, "standard_deviation_of_those_atoms'_levels_in_r²SCAN_eV": {"Al": 0.13, "O": 0.04}, "electronic_permittivity_in_the_slab's_middle_in_r²SCAN": 3.1, "change_of_the_vacuum_level_from_the_clean_face's_in_r²SCAN_eV": 0.05}, "lines": [{"line": "Si 2p3/2", "atom": "Si1", "which_is": "Si in SiH2(NHtBu)2 (which has no bond to the surface), bonded to 2 H and 2 N", "atoms_like_it_with_itself": 1, "bond_lengths_ang": {"H": [1.49, 1.49], "N": [1.7, 1.74]}, "height_over_the_clean_face's_outermost_heavy_atom_ang": 3.4, "binding_energy_eV": {"r²SCAN": 105.53, "HSE06": 105.57, "PBEsol": 105.45}, "shifts": [{"from": "free SiH2(NHtBu)2's Si bonded to 2 H and 2 N", "eV": {"r²SCAN": -0.74, "HSE06": -0.74, "PBEsol": -0.76}, "initial-state_part_in_r²SCAN_eV": 0.05, "final-state_part_in_r²SCAN_eV": -0.79}], "in_r²SCAN": {"bader_charge_without_and_with_the_hole_e": [2.87, 2.45], "species'_gain_of_bader_electrons_with_the_hole": 0.08, "correction_for_the_hole's_images_already_included_eV": 2.68}}, {"line": "N 1s", "atom": "N2", "which_is": "N in SiH2(NHtBu)2 (which has no bond to the surface), bonded to H, C and Si", "atoms_like_it_with_itself": 1, "bond_lengths_ang": {"H": [1.02], "C": [1.47], "Si": [1.7]}, "hydrogen_bonds": ["donated to O, 1.99 Å from the H"], "height_over_the_clean_face's_outermost_heavy_atom_ang": 3.0, "binding_energy_eV": {"r²SCAN": 402.44, "HSE06": 402.45, "PBEsol": 402.52}, "shifts": [{"from": "free SiH2(NHtBu)2's N bonded to H, C and Si", "eV": {"r²SCAN": -1.1, "HSE06": -1.09, "PBEsol": -1.13}, "initial-state_part_in_r²SCAN_eV": -0.21, "final-state_part_in_r²SCAN_eV": -0.89}], "in_r²SCAN": {"bader_charge_without_and_with_the_hole_e": [-1.67, -1.44], "species'_gain_of_bader_electrons_with_the_hole": 0.08, "correction_for_the_hole's_images_already_included_eV": 2.66}}, {"line": "N 1s", "atom": "N3", "which_is": "N in SiH2(NHtBu)2 (which has no bond to the surface), bonded to H, C and Si", "atoms_like_it_with_itself": 1, "bond_lengths_ang": {"H": [1.02], "C": [1.49], "Si": [1.74]}, "hydrogen_bonds": ["accepted from O, 2.16 Å from the H"], "height_over_the_clean_face's_outermost_heavy_atom_ang": 3.0, "binding_energy_eV": {"r²SCAN": 402.89, "HSE06": 402.91, "PBEsol": 402.97}, "shifts": [{"from": "free SiH2(NHtBu)2's N bonded to H, C and Si", "eV": {"r²SCAN": -0.68, "HSE06": -0.66, "PBEsol": -0.71}, "initial-state_part_in_r²SCAN_eV": 0.18, "final-state_part_in_r²SCAN_eV": -0.86}], "in_r²SCAN": {"bader_charge_without_and_with_the_hole_e": [-1.56, -1.36], "species'_gain_of_bader_electrons_with_the_hole": 0.08, "correction_for_the_hole's_images_already_included_eV": 2.66}}, {"line": "C 1s", "atom": "C4", "which_is": "C in SiH2(NHtBu)2 (which has no bond to the surface), bonded to N and 3 C", "atoms_like_it_with_itself": 2, "bond_lengths_ang": {"N": [1.49], "C": [1.53, 1.53, 1.53]}, "height_over_the_clean_face's_outermost_heavy_atom_ang": 3.7, "binding_energy_eV": {"r²SCAN": 290.63, "HSE06": 290.7, "PBEsol": 290.71}, "shifts": [{"from": "free SiH2(NHtBu)2's C bonded to N and 3 C", "eV": {"r²SCAN": -0.77, "HSE06": -0.77, "PBEsol": -0.8}, "initial-state_part_in_r²SCAN_eV": -0.03, "final-state_part_in_r²SCAN_eV": -0.74}], "in_r²SCAN": {"bader_charge_without_and_with_the_hole_e": [0.42, -0.69], "species'_gain_of_bader_electrons_with_the_hole": 0.07, "correction_for_the_hole's_images_already_included_eV": 2.71}}, {"line": "C 1s", "atom": "C5", "which_is": "C in SiH2(NHtBu)2 (which has no bond to the surface), bonded to 3 H and C", "atoms_like_it_with_itself": 6, "bond_lengths_ang": {"H": [1.09, 1.09, 1.09], "C": [1.53]}, "height_over_the_clean_face's_outermost_heavy_atom_ang": 5.2, "binding_energy_eV": {"r²SCAN": 289.42, "HSE06": 289.44, "PBEsol": 289.41}, "shifts": [{"from": "free SiH2(NHtBu)2's C bonded to 3 H and C", "eV": {"r²SCAN": -0.74, "HSE06": -0.73, "PBEsol": -0.77}, "initial-state_part_in_r²SCAN_eV": -0.08, "final-state_part_in_r²SCAN_eV": -0.66}], "in_r²SCAN": {"bader_charge_without_and_with_the_hole_e": [0.0, -1.09], "species'_gain_of_bader_electrons_with_the_hole": 0.07, "range_of_the_like_atoms'_initial-state_shifts_from_this_one_eV": [-0.14, 0.07], "correction_for_the_hole's_images_already_included_eV": 2.83}}], "agreement_of_the_functionals": {"shifts_whose_sign_they_agree_on": 5, "shifts_whose_sign_they_disagree_on": 0, "their_mean_span": "0.03 eV, or 4% of the shifts' mean size"}, "structure": {"about": "In Å, with z along the outward normal. The atoms with lines are numbered, and the rest of the species and the slab's nearest atoms follow.", "cell_ang": [[12.576, 0.0, 0.0], [-6.288, 10.891, 0.0], [0.0, 0.0, 23.0]], "atoms": ["Si1 0.00 0.00 0.00", "N2 1.21 1.12 -0.42", "N3 -1.58 0.57 -0.45", "C4 -2.35 1.63 0.25", "C5 1.97 1.91 1.79", "H 0.06 -1.31 -0.72", "H 0.16 -0.31 1.44", "C 2.78 2.96 -0.31", "C 2.36 1.64 0.34", "C 3.53 0.65 0.30", "H 3.65 3.38 0.20", "H 3.05 2.80 -1.36", "H 1.97 3.68 -0.26", "H 1.72 0.99 2.32", "H 2.81 2.39 2.31", "H 1.11 2.58 1.84", "H 4.39 1.03 0.87", "H 3.87 0.48 -0.73", "H 3.23 -0.31 0.72", "H 1.28 1.31 -1.42", "C -2.32 1.43 1.77", "C -1.76 3.00 -0.10", "C -3.79 1.58 -0.24", "H -2.70 0.45 2.04", "H -1.30 1.52 2.16", "H -2.93 2.19 2.27", "H -0.69 3.04 0.15", "H -1.87 3.19 -1.17", "H -2.27 3.79 0.44", "H -4.24 0.59 -0.04", "H -3.84 1.79 -1.31", "H -4.40 2.32 0.28", "H -2.18 -0.20 -0.72", "O 1.22 1.50 -3.40", "H 0.79 -1.41 -2.58", "H 3.29 -0.28 -2.56", "H -3.63 0.10 -2.61", "H 2.38 4.44 -2.56", "H -1.26 1.13 -2.51", "H -0.11 3.23 -2.57", "H 4.52 1.63 -2.62", "H 1.96 2.13 -3.43", "H -2.54 3.67 -3.40", "O 4.08 1.94 -3.41", "O -3.30 3.05 -3.41", "H -5.71 2.91 -2.56", "O -4.03 0.39 -3.43", "O 2.24 4.17 -3.46", "O -0.43 3.51 -3.43", "O 0.46 -1.15 -3.44", "H -0.28 -3.35 -2.55", "H -1.64 -1.00 -3.40", "O 3.14 -0.51 -3.47", "O -2.40 -1.61 -3.40", "O -5.85 2.61 -3.46", "O -1.36 1.06 -3.47", "H -2.09 5.98 -2.56"]}, "run_times": ["the ground state of a slab in VASP, in PBEsol and then r²SCAN and then HSE06, with its answer to a field (187 atoms): 1,586 s on 16 vCPUs (AMD EPYC).", "a core hole of a slab in VASP, in PBEsol and then r²SCAN and then HSE06, 5 runs (187 atoms): 1,110 to 1,820 s each on 16 vCPUs (AMD EPYC, Intel Xeon)."]}